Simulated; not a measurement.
{"formula": "KFeSiO4", "space_group": "P6_3", "property": "band gap", "method": {"name": "HSE06, without phonons or spin–orbit coupling", "program": "dft", "known_error": "In our tests on 44 magnetic insulators of 3d metals, HSE06 missed the measured gap, mostly an edge of absorption, by 0.7 eV on average, and was usually too wide."}, "notes": ["HSE06's band edges were sought on its k-mesh, at points where the ground state's bands lie at or near their edges, and where its own levels pointed to a narrower gap. So a place that symmetry doesn't fix is usually taken from those bands, and is only rough.", "Excitations within a partly filled d shell can absorb light far below this gap.", "Coordinates of k are in the reciprocal axes of the conventional cell.", "The remaining notes are on the crystal's structure and ground state.", "r²SCAN+U can choose the wrong magnetic order, or give one to a crystal that really has none."], "structure": {"cell": {"a": 5.246, "c": 9.024}, "sites": [["K", "2a", 0, 0, 0], ["Fe", "2b", "1/3", "2/3", 0.1952], ["Si", "2b", "1/3", "2/3", 0.81], ["O", "2b", "1/3", "2/3", 0.9897], ["O", "6c", 0.0302, 0.6488, 0.7532]], "relaxed_in": "r²SCAN+U (U = 2.5 eV on Fe)", "starting_structure": "a calculated one from the Open Quantum Materials Database"}, "values": {"band_gap_eV": 4.62, "gap_type": "direct", "valence_top_at": "near k = (0.33, 0.32, 0.27)", "conduction_bottom_at": "near k = (0.33, 0.32, 0.27)", "least_direct_gap_eV": 4.62, "sizes_of_the_largest_moments_within_atomic_spheres_μB": {"Fe": 3.84, "O": 0.13}}, "ground_state": {"method": "r²SCAN+U", "program": "dft", "energy_above_hull_meV_per_atom": 0, "band_gap_eV": 3.44, "magnetic_order": "antiferromagnetic"}, "notes_on_the_results": {"notes": ["The valence bands are as high at a point near k = (0.34, 0.31, 0.07), to within 0.01 eV."]}, "run_times": {"this_property": ["HSE06 single point with band energies (14 atoms, 32 k-points, bands at 5 k-points, spin-polarised): 57 s on 16 vCPUs (Intel Xeon)."]}}